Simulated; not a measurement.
{"property": "capture of carriers at a defect's level", "host": "α-quartz SiO₂", "formula": "SiO2", "space_group": "P3_221", "defect": "a vacancy of O next to a vacancy of Si", "symbol": "v_O–v_Si", "level": "(+2/+1)", "method": "Every value is calculated by DFT, and not measured, in our plane-wave PAW DFT code. Each is under its method's name: the screened hybrid HSE06; DD-r²SCAN, which is r²SCAN with a share of 1/ε∞ = 0.417 of unscreened exact exchange; the middle-range hybrid HISS; or plain r²SCAN, whose gap is too narrow. The cell has 144 sites, on r²SCAN's lattice, with one mean-value k-point and smooth cutoffs centred on 510 eV (HSE06 and HISS) and 540 eV (DD-r²SCAN and r²SCAN). Each charge's start came from a search of many sites, shapes and spins in r²SCAN and HSE06, on an earlier build. HSE06 relaxed those starts. To find two states that a downhill path joins, one charge's structure is then given the other charge and relaxed. Each method relaxed both states at those spins, and followed each along the line through the minima, with closed shells kept unpolarised. Lower electronic states were searched for at both minima's structures, and not at the other points. The points take a looser SCF tolerance than the default, which moved a test's energy by under 0.2 meV. Where the carrier leaves its orbital on the defect, the difference of the two curves is extended as a straight line. Levels have Kumagai and Oba's correction (Phys. Rev. B 89, 195205), and count from that method's own band edges. The ions beyond the cell are added, as a second vibration that a point charge displaces, to the relaxation energies, Huang–Rhys factors, light, barriers and cross-sections. Cross-sections follow Alkauskas, Yan and Van de Walle (Phys. Rev. B 90, 075202), on each method's anharmonic curves. All take HSE06's electron–phonon coupling with the bands within 26 meV of the edge, uncorrected for the cell's charge, and a point charge's Sommerfeld factor at HSE06's harmonic mean mass. That analysis is by our own code. There is no spin–orbit coupling, dispersion term, vibrational entropy or narrowing of the gap by vibrations.", "lab_check": {"result": "This kind missed most of the marks that were set before it was compared with measurements. Only its levels passed. The figures are HSE06's, mostly for Si, Ge and GaN, and no gate oxide or silicon nitride was checked.", "levels": "Passed in HSE06 and DD-r²SCAN, and missed in the other two. 55 of 57 were found, and missed by 0.13 eV on average (10% of the gap), and by up to 0.67. DD-r²SCAN's missed by 0.13, HISS's by 0.18 and r²SCAN's by 0.28. Differences within a host missed by 0.14 eV, which is 90% of their mean size, though those over 0.2 eV had the right sign in 93% of pairs. The only three in oxides (Ga₂O₃ and ZnO) were all about 0.4 eV too shallow (34 to 71% of their depth). HSE06's gaps of GaN and AlN are 8% too narrow, and the other hybrids' 5 to 16% too wide. Oxides' gaps may be further off.", "relaxation_energies": "Missed. 20 were too large by 0.17 eV on average (53% of the measured mean), as an offset and not a factor, and the other hybrids' were larger still. In GaN about 0.07 eV of that comes from how the measured ones are defined. Changes within a host were good to 28%, and those over 0.1 eV had the right sign in 96% of pairs. Ten phonon energies were 37% too low, largely as they leave out the ions beyond the cell.", "light": "Missed. All 16 energies were too low, by 0.45 eV on average (17%; DD-r²SCAN's missed by 12% and HISS's by 11%) and by up to 1.3 in ZnO, though changes over 0.2 eV within a host all had the right sign. Ten widths in GaN were within 11% on average, but their order was unreliable.", "cross_sections": "Missed badly. 30 of 44 got a value. The 16 that release under three times their relaxation energy were off by a median factor of 10, and by up to 10⁵. The other 14 were off by a median factor of about 6,000, and by up to 10¹⁰ or more, nearly all too low, as were all 7 at attractive centres.", "barriers": "Missed. The cross-sections' own had a value for only 11, which missed by 0.02 eV on average, or as much as their size. Of the 16 classical barriers on the curves, 8 were under 0.1 eV, and the rest were 0.12 to 2.3 eV. So a high barrier or a small cross-section here doesn't show that the real capture is slow."}, "known_error": "A random sample, of 69 levels of 25 defects, was repeated in HSE06 in a cell about twice as large, at one k-point. In gaps over 2 eV the levels moved by 0.3% of the gap on average, the relaxation energies by 1.5% of their mean and the barriers by 5% of theirs. In narrower gaps those were 1.3%, 7% and 27%, the last mostly in a few cases. Cross-sections typically moved under twofold, but at worst by over 10⁵ (in Ge). By the later, fuller set of those repeats, about one in nine distances between the minima, and one in seven Huang–Rhys factors, moved by 10% or more. Searching 26 crossings in all coordinates changed their barriers by about 20% of their mean, and lowered 5 by over 0.1 eV. In a small cell, VASP's HSE06 repeated 172 sums of the two relaxation energies to 0.3% of their mean in the wider gaps, and to 0.5% in the narrower. In one more it ended in another electronic state, and was 55% higher. A barrier that rests on an extended curve is rough. Searching 61 defects again, with three times the random moves, found a lower state at 7 of their 183 stable charges (4%).", "definitions": "Q is the mass-weighted distance along the straight line from the higher charge's minimum (x = 0) to the lower's (x = 1). A charge's relaxation energy is its energy at the other's structure above its own minimum. Its phonon energy is from the cell's curvature along Q about that minimum, and its Huang–Rhys factor counts the phonons in its relaxation. A barrier on the curves is the least classical energy at which the two states meet, with the carrier at its band's edge. Tunnelling or a crossing off the line can make a real activation energy far lower, and a repulsive centre's field adds to it. Marcus's is (released − λ)²/4λ, for the mean relaxation energy λ, where the two are within twofold. A capture is inverted if it releases more than the final charge's relaxation energy. Light's energies are vertical ones, between the level and that band's edge. They're given where they lie in the gap and both charges keep the carrier on the defect, and don't show that it glows. A width is at half height, for a Gaussian. It takes one vibration along the line for all those in the cell, and so is narrower than they would give wherever soft and stiff ones both take part. A cross-section is for direct capture by many phonons alone, into one final structure, and is the coefficient over √(3kT/m), with the density-of-states mass. It leaves out capture through excited or hydrogen-like states, other vibrations, Auger capture and light, so a real one can be far larger. The carrier is taken to be in its band, though many oxides trap holes by themselves. A host's atom between the sites, with an empty site beside it, has sometimes just swung aside by about 1 Å, with its bonds whole. A small v is a vacancy.", "notes_with_values_in_HSE06_unless_they_name_another_method": ["Some of these results are doubtful; see the notes after them."], "band_gap_eV": {"HSE06": 7.82, "DD-r²SCAN": 10.58, "HISS": 8.97, "r²SCAN": 6.61}, "level_above_valence_band_eV": {"HSE06": 3.54, "DD-r²SCAN": 5.06, "HISS": 4.18, "r²SCAN": 2.6}, "distance_between_the_minima_u½Å": {"HSE06": 3.46, "DD-r²SCAN": 3.44, "HISS": 3.49, "r²SCAN": 3.51}, "longest_move_of_an_atom_Å": {"HSE06": 0.49, "DD-r²SCAN": 0.49, "HISS": 0.48, "r²SCAN": 0.49}, "part_of_each_relaxation_energy_from_ions_beyond_the_cell_eV": 0.33, "states": [{"charge": 2, "net_spin_μB": 0, "structure_in_HSE06": "One O lies between the sites, with 2 O at 1.41 to 1.42 Å. One Si lies between the sites, with 4 O at 1.58 to 1.82 Å. A 2-fold site of O is empty, 2.72 Å from the O and 3.01 Å from the Si. A 4-fold site of Si is empty, 1.12 Å from the O and 4.43 Å from the Si. A 2-fold site of O is empty, 1.51 Å from the O and 5.16 Å from the Si. A 4-fold site of Si is empty, 4.09 Å from the O and 1.40 Å from the Si. Those two atoms are 5.42 Å apart.", "relaxation_energy_eV": {"HSE06": 2.0, "DD-r²SCAN": 2.21, "HISS": 2.16, "r²SCAN": 1.85}, "phonon_energy_meV": {"HSE06": 33, "DD-r²SCAN": 35, "HISS": 34, "r²SCAN": 32}, "Huang_Rhys_factor": {"HSE06": 53.0, "DD-r²SCAN": 56.0, "HISS": 56.0, "r²SCAN": 50.0}}, {"charge": 1, "net_spin_μB": 1, "structure_in_HSE06": "One O lies between the sites, with 2 O at 1.41 to 1.42 Å. One Si lies between the sites, with 4 O at 1.58 to 1.82 Å. A 2-fold site of O is empty, 2.72 Å from the O and 3.02 Å from the Si. A 4-fold site of Si is empty, 1.11 Å from the O and 4.44 Å from the Si. A 2-fold site of O is empty, 1.64 Å from the O and 5.17 Å from the Si. A 4-fold site of Si is empty, 4.10 Å from the O and 1.40 Å from the Si. Those two atoms are 5.43 Å apart.", "relaxation_energy_eV": {"HSE06": 2.72, "DD-r²SCAN": 2.96, "HISS": 2.94, "r²SCAN": 2.54}, "phonon_energy_meV": {"HSE06": 48, "DD-r²SCAN": 50, "HISS": 49, "r²SCAN": 47}, "Huang_Rhys_factor": {"HSE06": 52.0, "DD-r²SCAN": 56.0, "HISS": 56.0, "r²SCAN": 50.0}}], "electron_capture": {"reaction": "v_O–v_Si(+2) + e⁻ → v_O–v_Si(+1)", "centre": "attractive", "energy_released_eV": {"HSE06": 4.28, "DD-r²SCAN": 5.52, "HISS": 4.8, "r²SCAN": 4.01}, "barrier_rests_on_an_extended_curve_in": "HSE06, DD-r²SCAN, HISS and r²SCAN", "barrier_on_the_curves_eV": {"HSE06": "0.1 to 0.5, by where the extension begins", "DD-r²SCAN": "0.5 to 0.8, by where the extension begins", "HISS": "0.3 to 0.4, by where the extension begins", "r²SCAN": "0.1 to 0.4, by where the extension begins"}, "Marcus's_barrier_eV": {"HSE06": 0.39, "DD-r²SCAN": 0.84, "HISS": 0.5, "r²SCAN": 0.38}, "emitted_light_eV": {"HSE06": 1.56, "DD-r²SCAN": 2.56, "HISS": 1.86, "r²SCAN": 1.47}, "its_width_at_0_K_eV": {"DD-r²SCAN": 0.77, "HISS": 0.78}, "absorbed_light_that_frees_the_carrier_eV": {"HSE06": 6.28, "DD-r²SCAN": 7.73, "HISS": 6.95, "r²SCAN": 5.85}, "no_cross_section": "The curves give none."}, "hole_capture": {"reaction": "v_O–v_Si(+1) + h⁺ → v_O–v_Si(+2)", "centre": "repulsive", "energy_released_eV": {"HSE06": 3.54, "DD-r²SCAN": 5.06, "HISS": 4.18, "r²SCAN": 2.6}, "Marcus's_barrier_eV": {"HSE06": 0.15, "DD-r²SCAN": 0.59, "HISS": 0.26, "r²SCAN": 0.02}, "emitted_light_eV": {"HSE06": 1.54, "DD-r²SCAN": 2.85, "HISS": 2.02, "r²SCAN": 0.75}, "its_width_at_0_K_eV": {"HSE06": 0.7, "DD-r²SCAN": 0.75, "HISS": 0.74}, "absorbed_light_that_frees_the_carrier_eV": {"HSE06": 6.26, "DD-r²SCAN": 8.02, "HISS": 7.12, "r²SCAN": 5.14}, "doubts_on_the_cross_section": "In r²SCAN the curves cross close to the minimum at which the coupling was taken, where a coupling that is linear in the move vanishes, so the cross-section may be off tenfold or more, mostly by being too small. A point charge overstates the repulsion of so heavy or weakly screened a carrier.", "direct_multiphonon_cross_section_at_300_K_cm²": {"HSE06": "under 1e-24", "DD-r²SCAN": "under 1e-24", "HISS": "under 1e-24", "r²SCAN": "under 1e-24"}, "in_HSE06": {"coupling_eV_per_u½Å": 0.013, "coupling_taken_at": "v_O–v_Si(+1)", "Sommerfeld_factor_at_300_K": 4.2e-10}}, "agreement_between_methods": {"the_level_lies": {"in the gap's lower half": "HSE06, DD-r²SCAN, HISS and r²SCAN"}, "the_electron's_capture_is": {"inverted": "HSE06, DD-r²SCAN, HISS and r²SCAN"}, "the_hole's_capture_is": {"inverted": "HSE06, DD-r²SCAN, HISS and r²SCAN"}, "range_of_λ_among_the_hybrids_as_percent_of_its_mean": 9}, "atoms_in_HSE06": {"orbital_that_takes_the_carrier": "By Löwdin's projections at x = 0.4 and one k-point, which can make like atoms differ, it has 66% on Si2 (mostly p), 8% on O8 (mostly p), 6% on O10 (mostly p) and 5% on O9 (mostly p), and 3% on the half of the atoms that is furthest from the defect.", "bonds_and_near_distances_that_change_most_Å_from_+2_to_+1": ["Si2–O8 1.539 → 1.634", "O10–Si2 1.558 → 1.629", "O9–Si2 1.561 → 1.629", "Si5–O9 1.668 → 1.609", "Si4–O10 1.664 → 1.606", "Si3–O8 1.653 → 1.610"], "columns": "atom | place at x = 0, in Å from the defect's middle | move to x = 1, in Å | moments at x = 0 and 1, in μB | Bader charges likewise", "nearest_atoms": ["O1 | 1.04 -1.77 1.00 | 0.11 0.01 -0.07 | 0.00 0.04 | -0.04 -0.04", "Si1 | -1.46 1.88 -2.13 | -0.01 0.01 0.00 | 0.00 0.00 | 3.33 3.33", "O2 | 1.88 -0.73 1.48 | 0.12 0.01 -0.08 | 0.00 0.01 | -0.82 -0.83", "O3 | 1.05 -1.71 -0.40 | 0.10 0.03 -0.07 | 0.00 0.01 | -0.81 -0.82", "O4 | -1.85 0.35 -2.22 | -0.01 0.01 -0.01 | 0.00 0.00 | -1.66 -1.66", "O5 | -1.83 2.51 -0.73 | -0.01 0.00 0.00 | 0.00 0.00 | -1.67 -1.67", "O6 | 0.06 2.08 -2.56 | -0.01 0.01 0.01 | 0.00 0.00 | -1.66 -1.66", "O7 | -2.38 2.85 -3.35 | -0.01 0.01 0.00 | 0.00 0.00 | -1.70 -1.70", "Si2 | -2.05 -0.95 2.60 | 0.45 -0.05 -0.20 | 0.00 0.67 | 3.28 2.57", "O8 | -1.44 0.09 3.56 | -0.16 0.00 0.07 | 0.00 0.08 | -1.66 -1.67", "O9 | -2.12 -2.44 3.05 | -0.03 0.04 -0.04 | 0.00 0.06 | -1.65 -1.68", "O10 | -2.67 -0.51 1.25 | 0.04 0.02 0.02 | 0.00 0.06 | -1.64 -1.68", "Si3 | -0.54 1.30 4.23 | -0.11 -0.05 -0.01 | 0.00 0.01 | 3.35 3.35", "Si4 | -4.18 -0.77 0.59 | 0.08 0.02 0.07 | 0.00 0.01 | 3.35 3.35", "Si5 | -3.01 -3.13 4.28 | 0.03 0.07 -0.06 | 0.00 0.01 | 3.35 3.35"]}, "curves_in_HSE06": {"columns": "x | Q in u½Å | the cell's energy in eV above its own minimum, of v_O–v_Si(+2) | of v_O–v_Si(+1). Brackets mark a point that the curve leaves out, as one charge's electrons are changing their state there or before it, and a dash one that wasn't obtained.", "points": ["-1.14 | -3.93 | 2.599 | –", "-0.86 | -2.98 | 1.418 | –", "-0.59 | -2.05 | 0.630 | –", "-0.30 | -1.05 | 0.153 | (2.372)", "0.00 | 0.00 | 0.000 | (2.386)", "0.20 | 0.69 | 0.061 | 1.729", "0.40 | 1.39 | 0.244 | 1.055", "0.60 | 2.08 | 0.561 | 0.500", "0.80 | 2.77 | 1.031 | 0.131", "1.00 | 3.46 | 1.667 | 0.000", "1.21 | 4.19 | 2.513 | 0.150", "1.42 | 4.91 | 3.533 | 0.598", "1.64 | 5.68 | 4.798 | 1.384", "1.89 | 6.53 | 6.363 | 2.564"]}, "host_crystal": {"primitive_cell_Å": ["4.9192 0.0000 0.0000", "-2.4596 4.2602 0.0000", "0.0000 0.0000 5.4160"], "supercell_matrix": [[-2, 1, 0], [-2, -3, 0], [2, 1, 2]], "nearest_image_Å": 13, "means_over_directions_in_r²SCAN": {"optical_permittivity": 2.4, "static_permittivity": 4.5, "mean_longitudinal_optical_phonon_meV": 124}, "masses_of_one_band_and_valley_in_HSE06": {"electron": {"density_of_states": 0.49, "harmonic_mean": 0.49}, "hole": {"density_of_states": 4.2, "harmonic_mean": 3.0}}}, "notes_on_the_results": {"notes_with_values_in_HSE06_unless_they_name_another_method": ["This v_O–v_Si(+1) lies 1.17 eV above the lowest that was found at that charge, and so is metastable. The level between the two charges' lowest states is at 2.37 eV from the valence band's edge.", "v_O–v_Si(+1) is never the lowest charge (a negative U), by at least 0.57 eV: +2 and 0 are equal at 1.80 eV from the valence band's edge.", "In HSE06 and r²SCAN the charge correction of v_O–v_Si(+2) is large or fits poorly, so the level is less sure.", "In HSE06 and r²SCAN the range of the electron's barrier includes an extension from a point at which two orbitals seem to mix, which tends to be too high.", "In HSE06 the carrier changes its orbital on the defect between the minima. The curves keep to one orbital, so barriers beyond that change are less sure.", "In r²SCAN the curves leave out one or more points at or between the minima, from where the energy or slope breaks from their trend, so barriers beyond that are less sure.", "A level that involves a strongly relaxed state can depend on the cell. "]}, "run_times": ["HSE06 relaxation and search for lower electronic states in our DFT code, 4 runs (142 atoms): 15 to 39 s each on one H200.", "HSE06 in our DFT code: both charges' relaxations, the points of both curves, and the searches for lower electronic states (142 atoms): 94 s on one H200.", "HSE06 relaxation of the perfect supercell, and band edges in the primitive cell, in our DFT code (144 atoms): 15 s on one H200.", "HSE06 electron–phonon couplings with the band edges in our DFT code (142 atoms): 99 s on one H200.", "DD-r²SCAN in our DFT code: both charges' relaxations, the points of both curves, and the searches for lower electronic states (142 atoms): 151 s on one H200.", "DD-r²SCAN relaxation of the perfect supercell, and band edges in the primitive cell, in our DFT code (144 atoms): 14 s on one H200.", "HISS in our DFT code: both charges' relaxations, the points of both curves, and the searches for lower electronic states (142 atoms): 214 s on one H200.", "HISS relaxation of the perfect supercell, and band edges in the primitive cell, in our DFT code (144 atoms): 24 s on one H200.", "r²SCAN in our DFT code: both charges' relaxations, the points of both curves, and the searches for lower electronic states (142 atoms): 291 s on 32 vCPUs (AMD EPYC).", "r²SCAN relaxation of the perfect supercell, and band edges in the primitive cell, in our DFT code (144 atoms): 10 s on 32 vCPUs (AMD EPYC)."]}